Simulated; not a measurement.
{"formula": "LaEuPd2", "space_group": "Amm2", "property": "orbital make-up of the electronic states", "method": {"name": "r²SCAN, with Löwdin's projections of the states", "program": "our DFT code", "known_error": "In our tests on 61 crystals, our DFT code and VASP agreed within 0.05 eV on a centre and 1 point on a share nine times in ten, but another choice of orbitals often changes a share by 10 to 60% of itself, and typically moves a centre by 0.1 eV, or by 0.3 for an early metal's d and 0.7 for a metal's p."}, "notes": ["Our DFT code projects the states on free atoms' orbitals, made orthogonal by Löwdin's method, and our own script averages over energy, so counts and shares are approximate.", "A shell's centre is the mean energy of the middle 80% of its filled states, over all its element's atoms, and its marks are the means around their 10% and 90% points. Its count includes its share of the bonds, so a formally empty shell has one too.", "Energies are from the Fermi level, and states are counted down to −12 eV, or −17 for La 5d and Eu 5d. A shell may have gaps between its marks, so its centre is a mean and needn't be a level. Weight in a distant band can pull a mark far out, and the centre too.", "Densities of states are of both spins, and are converged to about 5%, except beside narrow peaks and in dips. Those at the Fermi level are averaged over about 0.1 eV, so beside a steep edge they take in its tail.", "The rest of the states lies in shells that aren't named, such as most elements' outer s, or in no orbital, as between the atoms. Most metals' empty p shells aren't projected on, so their neighbours' counts and shares take in part of that weight.", "The d shells of La and Eu are wide enough to take in part of the neighbours' states, so their weight in the filled states and at the Fermi level can be too high.", "The f shell of La is empty in the free atom, so its count is mixed in from other states, and its weight in the filled states and at the Fermi level depends much on the projection.", "These states are calculated without spin–orbit coupling, which would split Eu 4f.", "The remaining notes are on the crystal's structure and ground state.", "r²SCAN puts Eu's filled 4f levels too high, which narrows the gap of a compound of divalent Eu or closes it, and its volume can be 5% too small.", "r²SCAN can choose the wrong magnetic order in a metal."], "caution": "The crystal's structure or ground state is in some doubt; see the notes after the results.", "values": {"filled_shells": {"La 5d": {"electrons_per_atom": 2.0, "centre_eV": -2.29, "lower_mark_eV": -4.0, "upper_mark_eV": -0.3}, "La 4f": {"electrons_per_atom": 0.2, "centre_eV": -2.32, "lower_mark_eV": -3.9, "upper_mark_eV": -0.3}, "Eu 5d": {"electrons_per_atom": 1.5, "centre_eV": -2.2, "lower_mark_eV": -3.9, "upper_mark_eV": -0.3}, "Eu 4f": {"electrons_per_atom": 6.8, "centre_eV": -0.36, "lower_mark_eV": -0.5, "upper_mark_eV": -0.3}, "Pd 4d": {"electrons_per_atom": 9.3, "centre_eV": -3.23, "lower_mark_eV": -4.0, "upper_mark_eV": -2.4}}, "states_at_the_fermi_level_per_eV_per_atom": 0.75, "mean_states_per_eV_per_atom_in_ranges_from_the_fermi_level": {"−1.5 to 0 eV": 1.54, "−0.3 to 0 eV": 1.63, "0 to 0.3 eV": 0.78, "0 to 1.5 eV": 0.95}, "shares_at_the_fermi_level_percent": {"La 5d": 30, "Eu 4f": 21, "Eu 5d": 20, "Pd 4d": 7, "La 4f": 3, "the rest": 20}, "states_at_the_fermi_level_per_eV_per_atom_of_its_element": {"La 5d": 0.89, "La 4f": 0.076, "Eu 5d": 0.61, "Eu 4f": 0.64, "Pd 4d": 0.098}}, "structure": {"cell": {"a": 4.521, "b": 4.012, "c": 11.122}, "sites": [["La", "2a", 0, 0, 0], ["Eu", "2b", 0.5, 0, 0.2734], ["Pd", "2a", 0, 0, 0.7187], ["Pd", "2b", 0.5, 0, 0.5524]], "relaxed_in": "r²SCAN", "starting_structure": "a calculated one from the Open Quantum Materials Database"}, "ground_state": {"method": "r²SCAN", "program": "our DFT code", "energy_above_hull_meV_per_atom": 0, "magnetic_order": "ferromagnetic", "kind_of_order_is_decided_in_this_method": false}, "notes_on_the_results": {"notes": ["Within 1.5 eV of the Fermi level the density of states, per eV and atom and averaged over about 0.1 eV, is highest (7.21) at −0.35 eV. It stays above half of that from −0.47 to −0.23 eV. Within 1.5 eV of the Fermi level it is lowest (0.22) at −0.85 eV.", "The remaining notes are on the crystal's structure and ground state.", "The magnetic order is undecided, since the lowest states are too close to rank with confidence."]}, "run_times": {"this_property": ["Our DFT code, r²SCAN single point with density of states (4 atoms, 800 k-points, 4,335-point k-mesh for the density of states, spin-polarised): 2.3 min on 16 vCPUs (Intel Xeon)."]}}